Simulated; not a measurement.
{"formula": "Li2TaNbO6", "space_group": "R3", "property": "point defect", "of": {"defect": "interstitial H"}, "method": {"name": "r²SCAN supercell at one k-point, searched from several starting structures in PBEsol, corrected for its size, and set against HSE06's band edges, with the energies of the states that are stable or nearly so from a larger supercell of 190 atoms", "program": "VASP 6.6.1, with our DFT code for the band edges and the permittivity, and pydefect 0.10.1 for the correction", "known_error": "This sort of defect wasn't checked systematically, but donors' levels deeper than 0.1 eV were 0.4 eV from measured ones on average, and anion vacancies' 0.6 eV; formation energies were 0.5 eV off for Schottky and Frenkel pairs, nearly all in halides, and a like calculation of neutral oxygen vacancies was 0.8 eV off; those tests had no larger supercell."}, "notes": ["Charges from +1 to −1 were calculated, in a supercell of 80 atoms whose images lie 10.3 Å apart. There, at one mean-value k-point, away from Γ, VASP relaxed 22 defect structures with PBEsol, and then, with r²SCAN, the best at each charge that the defect held. A relaxation stops, often at its first step in the second functional, once it is predicted to gain under 4 meV more in the first or 8 meV in the second, and that gain is counted. One that runs out of steps may have up to 50 meV left. The size correction (after Kumagai and Oba) uses a static permittivity of 29 to 41 by axis.", "The remaining notes are on the crystal's structure and ground state.", "In a wide-gap oxide of Ti, V, Nb, Ta, Mo or W, the gap in r²SCAN is typically 0 to 15% below the measured edge of absorption, by our tests."], "caution": "Some of these results are doubtful; see the notes after them.", "structure": {"cell": {"a": 5.136, "c": 13.84}, "sites": [["Li", "3a", 0, 0, 0], ["Li", "3a", 0, 0, 0.4965], ["Ta", "3a", 0, 0, 0.7152], ["Nb", "3a", 0, 0, 0.2159], ["O", "9b", 0.0456, 0.3437, 0.7814], ["O", "9b", 0.0466, 0.7029, 0.2817]], "relaxed_in": "r²SCAN", "starting_structure": "an ordered model of a disordered alloy, made by putting other elements into a structure from the Materials Project or the Crystallography Open Database and relaxing it with the learned potential PET-OMat"}, "values": {"host_band_gap_eV": 5.1, "stable_charges": [1, 0, -1], "transition_levels": [{"charges": "+1/0", "above_valence_band_eV": 4.2, "below_conduction_band_eV": 0.9, "kind": "electron localised at the defect"}, {"charges": "0/-1", "above_valence_band_eV": null, "below_conduction_band_eV": null}], "formation_energy_with_fermi_level_at_valence_band_top_eV": {"+1": -2.56, "0": 1.65, "-1": 6.3}, "formation_energy_with_fermi_level_in_mid_gap_eV": -0.01, "growth_for_these_energies": {"favours_the_defect": "most", "chemical_potentials_from_elements_at_0_K_eV": {"H": -0.71}, "in_equilibrium_with": ["H₂ gas at 1000 K and 1 bar"]}, "unpaired_electrons": {"+1": 0, "0": 1, "-1": 0}, "capture_of_a_carrier": {"charge_before": 0, "captures": "hole", "zero_phonon_line_eV": 4.2, "relaxation_energy_eV": 0.89, "mean_phonon_energy_meV": 88, "huang_rhys_factor": 10.0, "classical_barrier_to_nonradiative_capture_eV": 3.11, "emission_peak_if_radiative_eV": 3.32, "emission_width_at_300_K_eV": 0.68}}, "ground_state": {"method": "r²SCAN", "program": "our DFT code", "energy_above_hull_meV_per_atom": 2, "magnetic_order": "none"}, "notes_on_the_results": {"notes": ["Aligned by the mean electrostatic potential, HSE06's valence-band top lies 0.72 eV below r²SCAN's, and its conduction-band bottom 0.34 eV above r²SCAN's, whose gap is 4.03 eV with the supercell's settings. These values leave out spin–orbit coupling, which narrows the ground state's gap by 0.07 eV. Unless it is said below, a deep level stays put while those edges move, so its depth changes by that edge's shift.", "With r²SCAN, VASP also relaxed the states that are stable or nearly so in a larger supercell, of 190 atoms whose images lie 13.7 Å apart, and corrected them likewise. That changed their energies by 0.00 eV at +1, −0.03 eV at 0 with the electron trapped and −0.03 eV at −1. The results include those changes, while the structures, the relaxation that follows a capture and any other state's energy are the first cell's. Counting from the valence-band top, the first cell alone gave (+1/0) at 4.24 eV; (0/−1) unsettled at 4.65 eV.", "At the level (+1/0) the electron is localised on a single Nb (one with 6 O neighbours). Its energy is taken from the orbital that it fills, in the distorted cell with that orbital empty, since r²SCAN would spread it out, and moves with the conduction-band bottom from r²SCAN to HSE06. The level (0/−1) isn't settled, since if the localised electron comes out too deep, it comes out too near the conduction band. The crossing (+1/−1) doesn't depend on that, and lies 4.43 eV above the valence-band top.", "At a charge of +1, it has 1 O at 1.00 Å. At a charge of −1, it has 1 Nb at 1.70 Å and 1 Li at 1.95 Å. At a charge of 0 the defect has the localised electron. 75% of its orbital is on one Nb. The Nb's 6 bonds to O, of 1.88 to 2.13 Å, lengthen by between 0.01 and 0.13 Å.", "At a charge of 0 the defect can capture a hole from the valence-band top, which frees 4.20 eV. The atoms then move, by 1.7 amu^½ Å in mass-weighted distance, and give 0.89 eV to phonons, so the emission peaks at 3.32 eV. Of that relaxation, 0.33 eV is the correction for the cell's size, mostly for the ions' polarisation beyond it. The motion and its forces are only those within the cell. By the forces that set off that motion, the phonons' mean energy is 88 meV, and so the Huang–Rhys factor is 10. That makes the band 0.66 eV wide at half its height in the cold, and 0.68 eV at 300 K. The two states' parabolas cross 3.1 eV up, which is the classical barrier to capture without light. Any error in HSE06's gap passes into these energies. Stiff modes rule the phonons' mean energy, so the Huang–Rhys factor is a lower bound. The hole is taken from its band's edge, though by this method it first traps itself in this crystal, by 0.75 eV, which would lower the zero-phonon line by as much. In our tests in GaN, this method's emission peaks were 0.15 to 0.9 eV too low.", "By this method an electron also traps itself in the perfect crystal, by 0.50 eV, so no more than the rest of its depth binds it to the defect.", "These numbers aren't settled, and are only for information. Counted from the valence-band top, the runs put the level (0/−1) at 4.65 eV.", "H₂ is taken as no richer than at 1000 K and 1 bar, and all else is at 0 K. Steam and hydrogen's other gaseous compounds are counted only as solids at 0 K, so in a crystal that hydrogen reduces easily the true formation energy is higher. With the Fermi level less than 2.56 eV above the valence-band top its energy is below zero, so it would form until it had pushed the Fermi level back.", "The charge 0 is stable by only 0.22 eV, which is within this method's error, so it may not be stable at all. Only its likeliest places were calculated, so a lower one may have been missed. Only the nearest neighbours are listed, so longer bonds may be left out. In such a compound of Nb and Ta, HSE06's gap may be too wide as well as too narrow, and the levels' depths err with it. The edges' error also passes into the formation energies of charged states, and of those with a shallow or localised carrier."]}, "run_times": {"this_property": ["Our DFT code, r²SCAN single point (10 atoms, 98 k-points): 5 s on 4 vCPUs (AMD EPYC).", "Our DFT code, HSE06 single point with band energies (10 atoms, 4×4×4 k-mesh, bands at 6 k-points): 18 s on 16 vCPUs (AMD EPYC).", "Our DFT code, r²SCAN single point with band energies (10 atoms, 6×6×6 k-mesh, bands at 4 k-points): 12 s on 4 vCPUs (Intel Xeon Platinum 8488C).", "Our DFT code, r²SCAN DFPT Γ-point phonons, permittivity and Born charges with their ground state (10 atoms, 98 k-points, further k-points of its own for the field's response): 14 s on 16 vCPUs (AMD EPYC).", "pydefect, finite-size charge corrections, 32 runs: 2 to 4 s each on 4 vCPUs, summing to 76 s.", "Its runs, timed or not, include those on the perfect crystal, and any on an element, but not those behind its hull of competing phases."]}}